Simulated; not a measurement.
{"formula": "PtS2", "space_group": "R-3m", "property": "orbital make-up of the electronic states", "method": {"name": "r²SCAN+rVV10, with Löwdin's projections of the states", "program": "our DFT code", "known_error": "In our tests on 61 crystals, our DFT code and VASP agreed within 0.05 eV on a centre and 1 point on a share nine times in ten, but another choice of orbitals often changes a share by 10 to 60% of itself, and typically moves a centre by 0.1 eV, or by 0.3 for an early metal's d and 0.7 for a metal's p."}, "notes": ["Our DFT code projects the states on free atoms' orbitals, made orthogonal by Löwdin's method, and our own script averages over energy, so counts and shares are approximate.", "A shell's centre is the mean energy of the middle 80% of its filled states, over all its element's atoms, and its marks are the means around their 10% and 90% points. Its count includes its share of the bonds, so a formally empty shell has one too.", "Energies are from the valence-band top, and states are counted down to −12 eV, or −17 for S 3p. A shell may have gaps between its marks, so its centre is a mean and needn't be a level. Weight in a distant band can pull a mark far out, and the centre too.", "The shares of the highest filled and the lowest empty state are means over any states that are degenerate with them. Those within 0.3 eV can differ, since a flatter band nearby can outweigh that state.", "The rest of the states lies in shells that aren't named, such as most elements' outer s, or in no orbital, as between the atoms. Most metals' empty p shells aren't projected on, so their neighbours' counts and shares take in part of that weight.", "These states are calculated without spin–orbit coupling, which would split Pt 5d.", "The remaining notes are on the crystal's structure and ground state.", "The gap in r²SCAN+rVV10 is typically 20 to 30% too narrow, by our tests."], "structure": {"cell": {"a": 3.529, "c": 16.569}, "sites": [["Pt", "3a", 0, 0, 0], ["S", "6c", 0, 0, 0.2583]], "relaxed_in": "r²SCAN+rVV10", "starting_structure": "a calculated one from the Open Quantum Materials Database"}, "values": {"filled_shells": {"Pt 5d": {"electrons_per_atom": 8.2, "centre_eV": -3.99, "lower_mark_eV": -6.1, "upper_mark_eV": -1.4}, "S 3p": {"electrons_per_atom": 4.4, "centre_eV": -3.32, "lower_mark_eV": -6.3, "upper_mark_eV": -0.7}}, "shares_within_0.3_eV_of_the_valence_band_top_percent": {"S 3p": 80, "Pt 5d": 17, "the rest": 3}, "shares_within_0.3_eV_of_the_conduction_band_bottom_percent": {"S 3p": 55, "Pt 5d": 35, "the rest": 10}, "shares_of_the_highest_filled_state_percent": {"S 3p": 81, "Pt 5d": 17, "the rest": 2}, "shares_of_the_lowest_empty_state_percent": {"S 3p": 55, "Pt 5d": 35, "the rest": 9}}, "ground_state": {"method": "r²SCAN+rVV10", "program": "our DFT code", "energy_above_hull_meV_per_atom": 9, "magnetic_order": "none"}, "notes_on_the_results": {"notes": ["The remaining notes are on the crystal's structure and ground state.", "The crystal lies 9 meV per atom above another structure of this formula, a measured one (COD 1541044) in space group P-3m1."]}, "run_times": {"this_property": ["Our DFT code, r²SCAN+rVV10 single point with density of states (3 atoms, 8×8×8 k-mesh, 18×18×18 k-mesh for the density of states): 12 s on 4 vCPUs (AMD EPYC)."]}}